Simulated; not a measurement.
{"formula": "SrPt4P6", "space_group": "C2/c", "property": "Bader charges", "method": {"name": "r²SCAN, with Bader's analysis of the density", "program": "our DFT code", "known_error": "In our tests on over 100 crystals, our DFT code's and VASP's mean charges of an element differed by 0.01 e in the median, and by about 0.3 e at most, in perchlorates, where our DFT code's match a calculation with all the electrons."}, "notes": ["Sites are numbered by element in the order of the structure's list, and are given only where an element's atoms differ by 0.05 e or more.", "A Bader charge is not an oxidation state: in a salt it's usually smaller, and in an alloy it also counts how the atoms share the space.", "Our own script averages the atoms' charges, and gives any maximum of the density on a bond between two like atoms of a non-metal or metalloid to those atoms.", "The values leave out spin–orbit coupling."], "structure": {"cell": {"a": 8.299, "b": 8.016, "c": 11.497, "beta": 90.66}, "sites": [["Sr", "4e", 0, 0.0994, 0.25], ["Pt", "4a", 0, 0, 0], ["Pt", "4b", 0, 0.5, 0], ["Pt", "8f", 0.2148, 0.2076, 0.7502], ["P", "8f", 0.1094, 0.4794, 0.6947], ["P", "8f", 0.1376, 0.2461, 0.9488], ["P", "8f", 0.2493, 0.365, 0.447]], "relaxed_in": "r²SCAN", "starting_structure": "a calculated one from the Materials Project"}, "values": {"mean_charges_e": {"Sr": 1.45, "Pt": -0.37, "P": 0.01}, "charges_of_unlike_sites_e": {"Pt1": -0.44, "Pt2": -0.18, "Pt3": -0.43}, "mean_basin_volumes_Å3": {"Sr": 16.4, "Pt": 20.2, "P": 15.7}}, "ground_state": {"method": "r²SCAN", "program": "our DFT code", "energy_above_hull_meV_per_atom": 0, "magnetic_order": "none"}, "notes_on_the_results": {"notes": ["The remaining notes are on the crystal's structure and ground state.", "At its size, the gap in r²SCAN is typically 20 to 40% too narrow, by our tests, and can be under half the real one."]}, "run_times": {"this_property": ["Our DFT code, r²SCAN single point with Bader charges (22 atoms, 100 k-points): 18 s on 16 vCPUs (AMD EPYC)."]}}